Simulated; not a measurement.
{"formula": "FeSb2F8", "space_group": "P-1", "property": "electric field gradients and quadrupole couplings", "method": {"name": "r²SCAN+U+rVV10 (U = 2.5 eV on Fe)", "program": "dft", "known_error": "In our tests on 74 crystals, none a known magnet or with a U, 83 quadrupole couplings lay typically 10% from the measured ones, but small ones can be far off, and in four salts with nearly degenerate d orbitals Fe's Mössbauer splittings were mostly 1.6 to 3 times too large."}, "notes": ["The gradients are for atoms at rest. Vzz is the tensor's principal value of largest size. A coupling is the size of eQVzz/h, for the isotope's tabulated quadrupole moment Q (Stone, IAEA, INDC(NDS)-0833, 2021). A site's number counts its element's sites in the structure's order.", "Spin–orbit coupling is left out, which can move the gradients at and beside Sb. In our tests it moved some heavy elements' by next to nothing, and Bi's in Bi₂Se₃ by over half.", "The gradients are those of the magnetic state, whose order, uneven filling of the orbitals or slight distortion can give a site a gradient or an asymmetry that the structure's symmetry forbids. Where it makes a site's atoms differ, the largest is given. An NQR line leaves out the hyperfine field of that order, which would split it.", "The remaining notes are on the crystal's structure and ground state.", "In our tests on five chlorides and bromides, the gap in r²SCAN with a U was up to 1.5 eV too narrow. We have tested no fluoride, whose gap may be several eV too narrow.", "r²SCAN+U+rVV10 can choose the wrong magnetic order, or give one to a crystal that really has none.", "With a U, an order of the d orbitals can distort a crystal far more than it really does."], "caution": "The crystal's structure or ground state is in some doubt; see the notes after the results.", "values": {"sites": {"Fe": {"Vzz_1e21_V_per_m2": 17.1, "asymmetry": 0.07}, "Sb": {"Vzz_1e21_V_per_m2": -31.4, "asymmetry": 0.11, "Vzz_axis": "at 51° to its shortest bond (to F)", "isotope": "121Sb", "quadrupole_coupling_size_MHz": 412, "highest_NQR_line_MHz": 123}, "F1": {"Vzz_1e21_V_per_m2": 11.7, "asymmetry": 0.28}, "F2": {"Vzz_1e21_V_per_m2": 9.49, "asymmetry": 0.51}, "F3": {"Vzz_1e21_V_per_m2": 8.98, "asymmetry": 0.51}, "F4": {"Vzz_1e21_V_per_m2": 13.4, "asymmetry": 0.04}}}, "structure": {"cell": {"a": 5.102, "b": 5.735, "c": 5.905, "alpha": 73.57, "beta": 74.88, "gamma": 77.75}, "sites": [["Fe", "1a", 0, 0, 0], ["Sb", "2i", 0.314, 0.34, 0.3344], ["F", "2i", 0.0926, 0.6309, 0.5861], ["F", "2i", 0.2233, 0.6396, 0.0537], ["F", "2i", 0.2405, 0.0575, 0.6688], ["F", "2i", 0.2762, 0.1209, 0.1432]], "relaxed_in": "r²SCAN+U+rVV10 (U = 2.5 eV on Fe)", "starting_structure": "a calculated one from the Alexandria database"}, "ground_state": {"method": "r²SCAN+U+rVV10", "program": "dft", "energy_above_hull_meV_per_atom": 24, "magnetic_order": "antiferromagnetic"}, "notes_on_the_results": {"notes": ["By Löwdin's projections, Sb's p orbital along the axis of Vzz holds 0.63 electrons, and the two across it 0.42 each on average. These counts move charge from anions to cations, so they compare only between sites with like neighbours, and to about 0.03 electron. In our tests such counts followed large changes of a gradient, but not always those of about 10%.", "The remaining notes are on the crystal's structure and ground state.", "The crystal's relaxation began in space group C2/m with 11 atoms in the primitive cell, and didn't keep that symmetry.", "The electrons with a U may settle in several states, and this is the lowest that a search found in this cell."]}, "run_times": {"this_property": ["r²SCAN+U+rVV10 single point with electric field gradients (22 atoms, 144 k-points, spin-polarised): 37 s on 16 vCPUs (AMD EPYC).", "r²SCAN+U+rVV10 single point (22 atoms, 144 k-points, spin-polarised): 43 s on 16 vCPUs (AMD EPYC).", "Together these used 21 vCPU-minutes."]}}